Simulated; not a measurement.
{"film": "amorphous In–Ga–Zn oxide (In:Ga:Zn = 1:3:2)", "defect": "one H in an oxygen vacancy", "method": "Plane-wave PAW DFT in VASP 6.6.1, with the potentials In_d, Ga_d_GW, Zn, O and H, at 450 eV, in a periodic amorphous cell of about 72 metal atoms, made self-consistent at the one k-point (¼, ¼, ¼). Each run begins with a rough one in PBEsol, which in a charged cell gives a BRMIX warning, as it starts from neutral atoms. Every run is a single point at a structure that r²SCAN relaxed in our DFT code, in a cell that a learned potential had quenched. A defect's structure is a minimum from a search about one site. It needn't be the lowest there, nor its charge the stable one. The cell has one defect for about 100 O, and a uniform background cancels any charge. Its O are matched to the perfect film's by the least movement, which also names any vacant site, and a distance from the defect is from the nearest of that site and its H. r²SCAN and LAK are meta-GGAs, and HSE06 is a screened hybrid. A quadrupole coupling, as NMR sees it, is C_Q = eQV_zz/h, where V_zz is the largest principal value in size of the electric field gradient at the nucleus, with the atoms at rest and no spin. η is that tensor's asymmetry, from 0 to 1, and near 1 the sign of C_Q means little. Q is 2.85783 for ²H, −25.58 for ¹⁷O, 772 for ¹¹⁵In, 107 for ⁷¹Ga and 122 for ⁶⁷Zn, in mb (Pyykkö, Mol. Phys. 116, 1328, 2018), the last good to 8%. The cores are frozen, so their polarisation is left out. The atoms described are any H, any hydroxyl's O, the nearest metal to any H on metal and, where electrons are trapped, the nearby metal or pair of metals whose spheres gain most s electrons in r²SCAN. Beside an H, those must also match the metals that hold the electrons in our DFT code. If that leaves no O or no metal, the most changed one is added, which is that within 4 Å whose 1s level the defect moves most, up or down. In, Ga and Zn count as bonded to O within 2.65, 2.35 and 2.5 Å, and to H within 2.45, 2.2 and 2.25, and H to O within 1.3.", "film's_making": "The film is modelled by 8 cubic, periodic and stoichiometric cells of 168 atoms, with no surface and no hydrogen of their own. A learned potential cooled each from a melt, at 10 K/ps from 1,900 to 700 K, at no pressure. r²SCAN relaxed the cells to zero pressure, though a cube keeps a shear stress of about 1 GPa, and aged them: it put a vacancy (neutral, and +2) or a proton at each O, or a hydride beside each metal atom, relaxed, undid that and relaxed again, and kept any form that was over 0.04 eV lower with no O–O or metal–metal bond. A wider search can still find lower ones. A sputtered or ALD film isn't made so, and its structure may differ.", "known_errors": "Against PySCF's r²SCAN with all electrons in 11 small molecules, the gradients at In, Ga and Zn were on average 10 to 12% too small with the usual potentials, and 2 to 4% with semicore ones, which free the next s and p shells. With either they were about 4% too small at O, and 3% too large at H. In four cells of amorphous InGaZnO₄, semicore potentials raised In's by 10%, Ga's by 9% and Zn's by 4%. No value here is corrected for that. In five defects' cells with the usual potentials, a cutoff of 600 eV or four k-points moved an element's in r²SCAN by under 1% on average. No larger cell was tried, and no second code has repeated a film.", "lab_check": "Against seven measured couplings of Zn, Ga and O in crystalline oxides and hydroxides, r²SCAN's median miss was 20%, which misses our bar of 15%, LAK's 20% and HSE06's 18%. r²SCAN's were 20 to 26% too small at three Ga, 43% at the one Zn, and up to 17% too large at three O. With semicore potentials, which we tried afterwards, its median miss was 18%. We found none at In or H, or in a film.", "series": "Quadrupole couplings: single H atoms in oxygen vacancies in amorphous In–Ga–Zn oxide (In:Ga:Zn = 1:3:2)", "cell": {"name": "cell 2, site 85", "atoms_with_no_defect": "In12 Ga36 Zn24 O96", "side_Å": 12.81, "film's_density_g/cm³": 5.48}, "charge": "−1", "hydrogen_is": "H on metal", "metals_about_the_vacant_site_in_the_perfect_film": "GaZn3", "atoms_within_4_Å_of_the_defect_or_described_below,_by_their_numbers_in_this_cell,_xyz_in_Å": "the vacant site: 1.07 2.38 2.84; H 167: 0.00 0.00 0.00; Ga 26: 1.96 3.12 3.89; Zn 69: 2.09 1.29 2.25; O 165: 0.17 1.49 1.79; Ga 14: -0.26 1.67 -0.13; Zn 60: -0.75 -0.49 1.61; Zn 58: 1.72 -0.29 -0.69; Ga 15: -0.85 2.85 2.63; O 77: 0.23 4.13 3.59; O 86: 0.08 -1.13 -1.91; O 130: 1.24 1.75 -1.37; O 139: -0.45 -2.41 0.74; O 115: -1.97 1.34 -1.19; O 121: -2.36 0.44 1.38; Zn 70: -1.81 -0.59 -2.02; O 101: -1.54 1.76 3.98; O 98: 2.58 3.57 0.57; O 142: 2.37 -1.86 0.48; O 85: 3.14 4.57 3.53; O 118: -0.63 3.43 0.46; O 93: 2.25 2.70 5.70; Ga 29: 0.95 4.40 0.41; Ga 37: -0.15 -3.01 -1.02; O 78: 3.08 0.72 0.49; O 122: 0.65 -1.16 2.91; Ga 44: 1.15 -2.45 1.71; O 109: 3.30 -0.14 3.01; Ga 39: 3.76 4.14 1.83; O 138: -3.26 -1.05 -0.70; Ga 41: 0.33 5.95 3.16; Ga 23: -3.61 0.73 0.02; O 117: 1.15 5.87 1.52; Ga 25: 1.19 -1.17 -3.42; O 145: 2.84 -1.05 -2.34; O 102: -2.48 3.72 2.31; Zn 55: 0.80 2.01 -3.24; O 129: -0.23 2.03 -6.30", "about_this_form": ["A wider search in r²SCAN has since found a lower form at this site and charge.", "In r²SCAN this form's highest filled level lies over the conduction edge or within 0.3 eV of it, so in a larger cell the band may take its electrons.", "Its H is bonded as at charge +1, and metals nearby trap the two further electrons. Except in Ga-rich films with no In, such forms nearly always lie over their site's form at +1 in HSE06, even with the Fermi level at the conduction edge."], "nuclei": [{"nucleus": "²H of atom 167", "is": "an H on metal", "neighbours_(and_how_many_O_each_metal_has)": "Ga at 1.69 Å (4 O), Zn at 1.85 Å (4 O), Zn at 1.87 Å (5 O); nearest O at 2.23 and 2.33 Å", "C_Q_MHz": {"r²SCAN": -0.039, "LAK": -0.041, "HSE06": -0.041}, "η": {"r²SCAN": 0.57, "LAK": 0.59, "HSE06": 0.52}}, {"nucleus": "¹⁷O of atom 118", "is": "the most changed O within 4 Å", "neighbours_(and_how_many_O_each_metal_has)": "Ga at 1.85 Å (4 O), Ga at 1.90 Å (4 O), Zn at 2.19 Å (5 O), Ga at 2.26 Å (5 O)", "from_the_defect_Å": 3.11, "in_the_perfect_film": "Ga at 1.87 Å (4 O), Ga at 1.88 Å (4 O), Ga at 2.04 Å (5 O)", "moved_from_there_Å": 0.41, "in_the_perfect_film_in_r²SCAN": {"C_Q_MHz": 4.52, "η": 0.42}, "C_Q_MHz": {"r²SCAN": 4.4, "LAK": 4.23, "HSE06": 4.48}, "η": {"r²SCAN": 0.74, "LAK": 0.76, "HSE06": 0.74}}, {"nucleus": "⁷¹Ga of atom 14", "is": "the nearest metal to an H on metal", "neighbours": "O at 1.90, 1.95, 1.98 and 2.03 Å; H at 1.69 Å; nearest metal Zn at 2.82 Å", "from_the_defect_Å": 1.69, "in_the_perfect_film": "O at 1.82, 1.88, 1.89 and 1.92 Å; nearest metal Zn at 2.87 Å", "moved_from_there_Å": 0.21, "in_the_perfect_film_in_r²SCAN": {"C_Q_MHz": -10.5, "η": 0.62}, "C_Q_MHz": {"r²SCAN": -20.0, "LAK": -20.3, "HSE06": -20.4}, "η": {"r²SCAN": 0.78, "LAK": 0.77, "HSE06": 0.78}}, {"nucleus": "⁷¹Ga of atom 26", "is": "a metal with a share of the trapped electrons", "neighbours": "O at 1.88, 1.90 and 2.03 Å; nearest metal Zn at 2.47 Å", "from_the_defect_Å": 1.57, "in_the_perfect_film": "O at 1.81, 1.83, 1.84 and 1.93 Å; nearest metal Ga at 2.85 Å", "moved_from_there_Å": 0.52, "s_electrons_gained_in_r²SCAN": 0.15, "in_the_perfect_film_in_r²SCAN": {"C_Q_MHz": 19.0, "η": 0.76}, "C_Q_MHz": {"r²SCAN": -21.5, "LAK": -23.1, "HSE06": -22.9}, "η": {"r²SCAN": 0.91, "LAK": 0.86, "HSE06": 0.87}}, {"nucleus": "⁶⁷Zn of atom 69", "is": "a metal with a share of the trapped electrons", "neighbours": "O at 1.98, 2.02 and 2.10 Å; nearest metal Ga at 2.47 Å", "from_the_defect_Å": 1.61, "in_the_perfect_film": "O at 1.94, 1.95, 1.99, 2.14 and 2.41 Å; nearest metal Zn at 2.91 Å", "moved_from_there_Å": 0.6, "s_electrons_gained_in_r²SCAN": 0.08, "in_the_perfect_film_in_r²SCAN": {"C_Q_MHz": 26.6, "η": 0.44}, "C_Q_MHz": {"r²SCAN": 25.2, "LAK": 26.0, "HSE06": 26.2}, "η": {"r²SCAN": 0.27, "LAK": 0.23, "HSE06": 0.22}}], "other_atoms_within_4_Å": {"columns": "the atom (and its neighbours), its distance from the defect in Å, C_Q in MHz in the perfect film in r²SCAN, the same here in r²SCAN, LAK and HSE06, and η here in r²SCAN", "rows": ["O 165 (Ga2Zn2, was GaZn3) 1.65 -2.84 2.73 2.65 2.83 0.92", "Zn 60 (4 O and 1 H, was 5 O) 1.85 -26.2 -27.1 -27.4 -27.9 0.42", "Zn 58 (5 O and 1 H, was 6 O) 1.87 11.1 10.5 10.5 10.4 0.46", "Ga 15 (5 O) 1.99 26.8 -15.5 -15.6 -16.0 0.84", "O 77 (Ga3) 2.09 3.70 5.07 4.78 5.24 0.73", "O 86 (Ga2Zn2) 2.23 2.95 3.55 3.48 3.59 0.83", "O 130 (InGaZn2) 2.54 -3.72 -3.29 -3.20 -3.39 0.99", "O 139 (Ga2Zn) 2.56 4.52 4.11 3.92 4.26 0.44", "O 115 (Ga3Zn) 2.67 -2.97 -2.26 -2.18 -2.35 0.53", "O 121 (InGaZn) 2.77 2.80 4.01 3.63 4.24 0.28", "Zn 70 (4 O) 2.77 -20.3 -21.7 -22.2 -22.4 0.23", "O 101 (InGa2) 2.91 4.93 4.49 4.22 4.65 0.97", "O 98 (InGa2) 2.98 5.52 5.04 4.75 5.28 0.73", "O 142 (InGaZn2) 3.04 -3.15 -2.85 -2.70 -3.00 0.24", "O 85 (Ga2Zn) 3.09 4.92 4.11 3.87 4.21 0.45", "O 93 (Ga2Zn) 3.11 4.28 -3.57 -3.39 -3.65 0.57", "Ga 29 (4 O) 3.16 -6.7 -9.8 -9.8 -10.2 0.91", "Ga 37 (5 O) 3.18 17.6 17.2 17.6 18.0 0.86", "O 78 (InZn3) 3.20 -2.63 -1.85 -1.67 -2.01 0.50", "O 122 (Ga2Zn, was Ga2Zn2) 3.20 -3.92 -3.71 -3.54 -3.86 0.68", "Ga 44 (4 O) 3.20 12.4 13.0 13.0 13.4 0.30", "O 109 (GaZn3, was GaZn2) 3.37 -4.23 -4.07 -3.88 -4.19 0.36", "Ga 39 (4 O) 3.37 -13.2 -11.7 -11.8 -12.2 0.58", "O 138 (InGaZn2) 3.50 -1.38 -1.34 -1.26 -1.36 0.85", "Ga 41 (4 O) 3.66 13.6 14.1 14.0 14.6 0.56", "Ga 23 (5 O) 3.68 38.8 35.5 35.8 36.9 0.31", "O 117 (Ga2Zn) 3.73 5.59 5.14 4.87 5.29 0.33", "Ga 25 (4 O) 3.80 -16.2 -17.0 -17.4 -17.5 0.98", "O 145 (InGa2Zn) 3.83 3.79 3.67 3.52 3.77 0.85", "O 102 (Ga2Zn) 3.83 5.03 4.86 4.47 5.05 0.70", "Zn 55 (4 O) 3.90 23.1 24.4 24.9 24.9 0.20", "O 129 (Ga2Zn) 3.91 5.79 5.95 5.58 6.12 0.81"]}, "run_times": ["r²SCAN ground state, with core levels and field gradients, in VASP, 2 runs (168 atoms): 660 to 910 s each on 16 vCPUs (AMD EPYC).", "LAK ground state, with core levels and field gradients, in VASP (168 atoms): 1,044 s on 16 vCPUs (AMD EPYC).", "HSE06 ground state, with core levels and field gradients, in VASP (168 atoms): 3,460 s on 16 vCPUs (Intel Xeon)."]}